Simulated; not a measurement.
{"formula": "Y2AsO", "space_group": "R-3m", "property": "plasma frequency and Fermi velocity", "method": {"name": "r²SCAN", "program": "The DFT code and BoltzTraP2 26.3.1", "known_error": "In our tests on 28 metals, its plasma frequencies missed the measured ones by 13% in the median and were mostly too high, most of all in the magnets Fe and FeSn, at 1.7 and 2.6 times the measured."}, "notes": ["BoltzTraP2 interpolated the bands from 290 irreducible k-points. The sums over the Fermi surface are at 300 K, without spin–orbit coupling. The plasma frequency is Drude's, unscreened. All electrons are taken to have one mean free path λ, which isn't calculated. Correlations that make electrons heavier are left out."], "values": {"plasma_frequency_eV": 4.21, "rms_fermi_velocity_1e5_m_per_s": 6.0, "resistivity_times_mean_free_path_1e-16_ohm_m2": 17.4, "lowest_plasma_frequency_eV": 3.72, "highest_plasma_frequency_eV": 5.04, "resistivity_times_mean_free_path_along_best_axis_1e-16_ohm_m2": 13.0, "resistivity_times_mean_free_path_along_worst_axis_1e-16_ohm_m2": 20.9}, "structure": {"cell": {"a": 3.783, "c": 18.292}, "sites": [["Y", "6c", 0, 0, 0.239], ["As", "3a", 0, 0, 0], ["O", "3b", 0, 0, 0.5]], "relaxed_in": "r²SCAN", "starting_structure": "a guess, made by putting other elements into a known structure and scaling its cell"}, "ground_state": {"method": "r²SCAN", "program": "dft", "energy_above_hull_meV_per_atom": 279, "magnetic_order": "none"}, "notes_on_the_results": {"notes": ["The plasma frequency is 3.72 eV in the ab plane and 5.04 along c, with a root mean square of 4.21. On their own k-mesh, these sums have 0.36 states per eV and atom at the Fermi level.", "The resistivity times λ is 20.9 × 10⁻¹⁶ Ω m² in the ab plane and 13.0 along c, with a harmonic mean of 17.4.", "The remaining notes are on the crystal's structure and ground state.", "Another structure of this formula, one from Alexandria in space group Pmmn, lies 237 meV per atom below the crystal."]}, "run_times": {"this_property": ["r²SCAN single point with band energies, 3 runs (4 atoms, 784 k-points): from 7 s (bands at 98 k-points) to 11 s (bands at 320 k-points) on 4 vCPUs (AMD EPYC), summing to 28 s.", "BoltzTraP2, band interpolation and Boltzmann transport, 2 runs (4 atoms): 6 s (1 band, 290 irreducible k-points) and 7 s (2 bands, 98 irreducible k-points) on 4 vCPUs (AMD EPYC).", "Together these used 2.7 vCPU-minutes."]}}